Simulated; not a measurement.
{"formula": "Mg8Mn", "space_group": "I4/mmm", "property": "optical response and colour of a metal", "method": {"name": "r²SCAN", "program": "dft", "known_error": "In our tests on 21 metals, its reflectance near 633 nm missed the measured one by 4 percentage points in the median, but by 19 to 28 in copper, TiN and AuAl₂, and in an earlier test by 38 in VN."}, "notes": ["The spectrum is that of independent particles, without local fields or spin–orbit coupling. The free electrons' damping isn't calculated, but taken as 0.1 eV. The transitions between bands are smeared by 0.1 eV, and their lifetimes, which would smooth peaks and dips, are left out.", "A reflectance is a flat surface's at normal incidence, and the colour is that of its mirror reflection in daylight. They and ε are means over polarisations. The film is free-standing and has that mean ε, and the sunlight is AM1.5G. The sphere is far smaller than the wavelength, and a value for a range is a mean over photon energy.", "These are the figures of the magnetic order that is given, and can change much with that order. The plasma energy and colour can be far off if the moments are false.", "The lowest plasmon is taken as the first energy at which ε₁ rises through zero with an ε₂ under 2, or under 5 if that zero is sharp. The strongest peak of energy loss can lie far higher. Over 8 eV ε₁ often grazes zero, so the plasmon can be many eV wide, and another zero could have counted. Its energy hasn't been tested against measurement.", "The remaining notes are on the crystal's structure and ground state.", "r²SCAN can give a metal moments that are too large, or that the real one lacks, and can choose the wrong order."], "values": {"unscreened_plasma_energy_of_free_electrons_eV": 6.38, "least_unscreened_plasma_energy_over_polarisations_eV": 6.11, "polarisation_of_plasmon_and_onset": "along c", "lowest_plasmon_eV": 11.14, "interband_onset_eV": null, "reflectance_percent": {"450 nm": 85, "550 nm": 84, "633 nm": 84, "650 nm": 84}, "permittivity_at_633_nm": {"ε1": -27, "ε2": 14}, "interband_ε2": {"0.5 eV": 118, "0.75 eV": 86, "1 eV": 53, "1.25 eV": 32, "1.5 eV": 27, "2 eV": 13, "3 eV": 4.0, "5 eV": 0.92}, "plasmonic_quality_−ε1/ε2_at_633_nm": 1.9, "colour_CIELAB": {"L*": 94, "a*": 0, "b*": -1, "C*": 1}, "sunlight_absorbed_by_an_opaque_piece_percent": 15, "daylight_through_a_10_nm_film_percent": 22, "width_of_hyperbolic_range_eV": 0.0, "absorption_of_a_small_sphere_in_water_um2_per_um3": {"400 to 700 nm": 7.6, "700 to 1350 nm": 1.8}, "mean_interband_ε2_from_800_to_2500_nm": 59}, "structure": {"cell": {"a": 9.333, "c": 4.473}, "sites": [["Mg", "8h", 0.3378, 0.3378, 0], ["Mg", "8i", 0.3284, 0, 0], ["Mn", "2a", 0, 0, 0]], "relaxed_in": "r²SCAN", "starting_structure": "a calculated one from the Alexandria database"}, "ground_state": {"method": "r²SCAN", "program": "dft", "energy_above_hull_meV_per_atom": 53, "magnetic_order": "ferromagnetic"}, "notes_on_the_results": {"notes": ["The free electrons' plasma energy is 6.38 eV (6.1 across c and 6.9 along c). The plasmon is given for light polarised along c, where the crystal conducts best. With the transitions between bands, the lowest plasmon lies at 11.14 eV, where that polarisation's ε₁ rises through zero and ε₂, with the free electrons' part, is 0.17.", "For light polarised along c, the ε₂ of the transitions between bands is already over 1 at 0.3 eV, the lowest energy that is looked at, so no onset is given. A clear window, in which it stays under 1 just above the plasmon, is looked for only where the plasmon lies under 5 eV.", "The absorption of a small sphere of it in water has no strong, clear peak between 0.5 and 5 eV, but rises to 425 μm² per μm³ by 5 eV. The sphere's plasmon needs ε₁ near −3.5 and a small ε₂."]}, "run_times": {"this_property": ["r²SCAN single point with independent-particle optics (9 atoms, 640 k-points, 160-point k-mesh for the optics, 114 bands, k·p interpolation between the k-points, spin-polarised): 46 s on 16 vCPUs (AMD EPYC)."]}}